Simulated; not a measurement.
{"formula": "LaNbIr2Al", "space_group": "I-4m2", "property": "Mössbauer parameters", "of": {"nucleus": "193Ir"}, "method": {"name": "r²SCAN", "program": "dft", "known_error": "These runs use's own PAW data, which differ from the ground state's."}, "notes": ["Spin–orbit coupling is left out, which can move the gradients at and beside Ir. In our tests it moved some heavy elements' by next to nothing, and Bi's in Bi₂Se₃ by over half."], "structure": {"cell": {"a": 4.23, "c": 11.151}, "sites": [["La", "2a", 0, 0, 0], ["Nb", "2c", 0, 0.5, 0.25], ["Ir", "4e", 0, 0, 0.384], ["Al", "2d", 0, 0.5, 0.75]], "relaxed_in": "r²SCAN", "starting_structure": "a calculated one from the Alexandria database"}, "values": {"sites": {"Ir": {"isomer_shift_mm_per_s": 2.14, "quadrupole_splitting_mm_per_s": 2.9, "Vzz_1e21_V_per_m2": 18.1, "asymmetry": 0.48, "Vzz_axis": "at right angles to c"}}}, "ground_state": {"method": "r²SCAN", "program": "dft", "energy_above_hull_meV_per_atom": 9, "magnetic_order": "none"}, "notes_on_the_results": {"notes": ["The parameters are for atoms at rest. Velocities are for the γ ray of 73 keV. The splitting has the sign of eQVzz, for the ground level's tabulated quadrupole moment Q of +751 mb (Stone, IAEA, INDC(NDS)-0833, 2021).", "By Löwdin's projections in the DFT code, Ir's d orbitals hold 7.99 electrons, and dxy + dx²−y² − (dxz + dyz)/2 − dz² is +0.02, with z along the axis of Vzz. These counts move charge from anions to cations, so they compare only between sites with like neighbours, and to about 0.03 electron. A positive imbalance makes Vzz more positive, but uneven p orbitals, which aren't counted, often outweigh it.", "The isomer shift is against Ir metal, from the density at the nucleus by a straight line that is fitted to the measured shifts of 7 sites. So few sites make the known error itself unsure, and five of them are complex ions, which we calculated in salts of our own choice."]}, "run_times": {"this_property": ["r²SCAN single point with electric field gradients (5 atoms, 4,000 k-points): 56 s on 4 vCPUs (Intel Xeon).", "r²SCAN single point with electric field gradients on a coarser k-mesh as a check (5 atoms, 1,944 k-points): 81 s on 4 vCPUs (Intel Xeon).", "r²SCAN single point (5 atoms, 864 k-points): 17 s on 4 vCPUs (AMD EPYC).", "Together these used 10 vCPU-minutes."]}}